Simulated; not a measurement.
{"formula": "LaCu2Ga2", "space_group": "P4/nmm", "property": "orbital make-up of the electronic states", "method": {"name": "r²SCAN, with Löwdin's projections of the states", "program": "our DFT code", "known_error": "In our tests on 61 crystals, our DFT code and VASP agreed within 0.05 eV on a centre and 1 point on a share nine times in ten, but another choice of orbitals often changes a share by 10 to 60% of itself, and typically moves a centre by 0.1 eV, or by 0.3 for an early metal's d and 0.7 for a metal's p."}, "notes": ["Our DFT code projects the states on free atoms' orbitals, made orthogonal by Löwdin's method, and our own script averages over energy, so counts and shares are approximate.", "A shell's centre is the mean energy of the middle 80% of its filled states, over all its element's atoms, and its marks are the means around their 10% and 90% points. Its count includes its share of the bonds, so a formally empty shell has one too.", "Energies are from the Fermi level, and states are counted down to −12 eV, or −17 for La 5d, Ga 4s and Ga 4p. A shell may have gaps between its marks, so its centre is a mean and needn't be a level. Weight in a distant band can pull a mark far out, and the centre too.", "Densities of states are of both spins, and are converged to about 5%, except beside narrow peaks and in dips. Those at the Fermi level are averaged over about 0.1 eV, so beside a steep edge they take in its tail.", "The rest of the states lies in shells that aren't named, such as most elements' outer s, or in no orbital, as between the atoms. Most metals' empty p shells aren't projected on, so their neighbours' counts and shares take in part of that weight.", "The d shell of La is wide enough to take in part of the neighbours' states, so its weight in the filled states and at the Fermi level can be too high.", "The f shell of La is empty in the free atom, so its count is mixed in from other states, and its weight in the filled states and at the Fermi level depends much on the projection."], "values": {"filled_shells": {"La 5d": {"electrons_per_atom": 2.2, "centre_eV": -2.31, "lower_mark_eV": -6.8, "upper_mark_eV": -0.2}, "La 4f": {"electrons_per_atom": 0.2, "centre_eV": -1.71, "lower_mark_eV": -4.6, "upper_mark_eV": -0.2}, "Cu 3d": {"electrons_per_atom": 9.7, "centre_eV": -3.21, "lower_mark_eV": -3.9, "upper_mark_eV": -2.5}, "Ga 4s": {"electrons_per_atom": 1.2, "centre_eV": -6.28, "lower_mark_eV": -8.5, "upper_mark_eV": -1.8}, "Ga 4p": {"electrons_per_atom": 2.4, "centre_eV": -2.46, "lower_mark_eV": -6.7, "upper_mark_eV": -0.3}}, "states_at_the_fermi_level_per_eV_per_atom": 0.58, "mean_states_per_eV_per_atom_in_ranges_from_the_fermi_level": {"−1.5 to 0 eV": 0.57, "−0.3 to 0 eV": 0.64, "0 to 0.3 eV": 0.5, "0 to 1.5 eV": 0.36}, "shares_at_the_fermi_level_percent": {"Ga 4p": 41, "La 5d": 35, "Cu 3d": 10, "La 4f": 3, "Ga 4s": 3, "the rest": 7}, "states_at_the_fermi_level_per_eV_per_atom_of_its_element": {"La 5d": 1.02, "La 4f": 0.087, "Cu 3d": 0.15, "Ga 4s": 0.042, "Ga 4p": 0.59}}, "structure": {"origin_choice": 2, "cell": {"a": 4.283, "c": 9.991}, "sites": [["La", "2c", 0.25, 0.25, 0.2463], ["Cu", "2a", 0.75, 0.25, 0], ["Cu", "2c", 0.25, 0.25, 0.629], ["Ga", "2b", 0.75, 0.25, 0.5], ["Ga", "2c", 0.25, 0.25, 0.8754]], "relaxed_in": "r²SCAN", "starting_structure": "a calculated one from the Alexandria database"}, "ground_state": {"method": "r²SCAN", "program": "our DFT code", "energy_above_hull_meV_per_atom": 14, "magnetic_order": "none"}, "notes_on_the_results": {"notes": ["Within 1.5 eV of the Fermi level the density of states, per eV and atom and averaged over about 0.1 eV, is highest (0.75) at −0.35 eV. It stays above half of that from −1.98 to +0.58 eV, which reaches beyond those 1.5 eV. Within 1.5 eV of the Fermi level it is lowest (0.20) at the upper end of that range."]}, "run_times": {"this_property": ["Our DFT code, r²SCAN single point with density of states (10 atoms, 256 k-points, 1,575-point k-mesh for the density of states): 10 s on 16 vCPUs (AMD EPYC)."]}}